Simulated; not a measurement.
{"formula": "Ni2Pt6Au", "space_group": "C2/m", "property": "altermagnetism and spin splitting", "method": {"name": "r²SCAN", "program": "dft", "known_error": "Its classing of a given order agreed with a second analysis for all 137 antiferromagnets in our tests, so it is as sure as the calculated order and structure."}, "notes": ["The values leave out spin–orbit coupling.", "The remaining notes are on the crystal's structure and ground state.", "r²SCAN can give a metal moments that are too large, or that the real one lacks, and can choose the wrong order."], "structure": {"cell": {"a": 13.68, "b": 2.753, "c": 9.349, "beta": 130.73}, "sites": [["Ni", "4i", 0.3319, 0, 0.6605], ["Pt", "4i", 0.0278, 0, 0.7328], ["Pt", "4i", 0.2961, 0, 0.9241], ["Pt", "4i", 0.3578, 0, 0.4073], ["Au", "2a", 0, 0, 0]], "relaxed_in": "r²SCAN", "starting_structure": "a calculated one from the Alexandria database"}, "values": {"is_altermagnet": false, "largest_spin_moment_within_a_sphere_μB": 1.21}, "ground_state": {"method": "r²SCAN", "program": "dft", "energy_above_hull_meV_per_atom": 55, "magnetic_order": "antiferromagnetic"}, "notes_on_the_results": {"notes": ["In the calculated order, spins are parallel out to 5.56 Å, and opposed in all of the Ni–Ni pairs at 6.94 Å and in all at 6.98 Å. The real crystal's pattern can be another.", "It isn't an altermagnet, since a translation takes one spin's atoms to the other's, which makes the two spins' bands the same at every k-point. None of the orders that were searched is one."]}}